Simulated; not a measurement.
{"formula": "ZrH2I6", "space_group": "C2/c", "property": "orbital make-up of the electronic states", "method": {"name": "r²SCAN+rVV10, with Löwdin's projections of the states", "program": "our DFT code", "known_error": "In our tests on 61 crystals, our DFT code and VASP agreed within 0.05 eV on a centre and 1 point on a share nine times in ten, but another choice of orbitals often changes a share by 10 to 60% of itself, and typically moves a centre by 0.1 eV, or by 0.3 for an early metal's d and 0.7 for a metal's p."}, "notes": ["Our DFT code projects the states on free atoms' orbitals, made orthogonal by Löwdin's method, and our own script averages over energy, so counts and shares are approximate.", "A shell's centre is the mean energy of the middle 80% of its filled states, over all its element's atoms, and its marks are the means around their 10% and 90% points. Its count includes its share of the bonds, so a formally empty shell has one too.", "Energies are from the valence-band top, and states are counted down to −12 eV, or −17 for Zr 4d and I 5p. A shell may have gaps between its marks, so its centre is a mean and needn't be a level. Weight in a distant band can pull a mark far out, and the centre too.", "The shares of the highest filled and the lowest empty state are means over any states that are degenerate with them. Those within 0.3 eV can differ, since a flatter band nearby can outweigh that state.", "The rest of the states lies in shells that aren't named, such as most elements' outer s, or in no orbital, as between the atoms. Most metals' empty p shells aren't projected on, so their neighbours' counts and shares take in part of that weight.", "These states are calculated without spin–orbit coupling, which would split I 5p.", "The remaining notes are on the crystal's structure and ground state.", "The gap of a halide in r²SCAN+rVV10 is typically 25 to 35% too narrow, by our tests.", "With spin–orbit coupling a gap in r²SCAN+rVV10 is usually too narrow, so it needn't be nearer the real one than the gap without."], "structure": {"cell": {"a": 14.295, "b": 12.658, "c": 7.053, "beta": 96.72}, "sites": [["Zr", "4e", 0, 0.1054, 0.25], ["H", "8f", 0.127, 0.4783, 0.4465], ["I", "8f", 0.1151, 0.0739, 0.6085], ["I", "8f", 0.1222, 0.2465, 0.1223], ["I", "8f", 0.1309, 0.4058, 0.6404]], "relaxed_in": "r²SCAN+rVV10", "starting_structure": "a calculated one from the Alexandria database"}, "values": {"filled_shells": {"Zr 4d": {"electrons_per_atom": 2.7, "centre_eV": null, "lower_mark_eV": null, "upper_mark_eV": -1.0}, "H 1s": {"electrons_per_atom": 0.6, "centre_eV": -4.56, "lower_mark_eV": -5.1, "upper_mark_eV": -3.5}, "I 5p": {"electrons_per_atom": 5.2, "centre_eV": -1.68, "lower_mark_eV": -3.7, "upper_mark_eV": -0.4}}, "shares_within_0.3_eV_of_the_valence_band_top_percent": {"I 5p": 98, "Zr 4d": 1, "the rest": 1}, "shares_within_0.3_eV_of_the_conduction_band_bottom_percent": {"Zr 4d": 77, "I 5p": 19, "the rest": 3}, "shares_of_the_highest_filled_state_percent": {"I 5p": 99, "Zr 4d": 1}, "shares_of_the_lowest_empty_state_percent": {"Zr 4d": 73, "I 5p": 21, "H 1s": 1, "the rest": 5}}, "ground_state": {"method": "r²SCAN+rVV10", "program": "our DFT code", "energy_above_hull_meV_per_atom": 19, "magnetic_order": "none"}, "notes_on_the_results": {"notes": ["Part of Zr 4d lies far down, among the s bands, which pull its lower mark down to −7.4 eV, and can pull its centre too, which comes out at −2.45 eV, so neither is given as a value."]}, "run_times": {"this_property": ["Our DFT code, r²SCAN+rVV10 single point with density of states (18 atoms, 36 k-points, 288-point k-mesh for the density of states): 53 s on 16 vCPUs (AMD EPYC)."]}}